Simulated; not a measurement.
{"formula": "LuSe", "space_group": "Fm-3m", "property": "orbital make-up of the electronic states", "method": {"name": "r²SCAN, with Löwdin's projections of the states", "program": "our DFT code", "known_error": "In our tests on 61 crystals, our DFT code and VASP agreed within 0.05 eV on a centre and 1 point on a share nine times in ten, but another choice of orbitals often changes a share by 10 to 60% of itself, and typically moves a centre by 0.1 eV, or by 0.3 for an early metal's d and 0.7 for a metal's p."}, "notes": ["Our DFT code projects the states on free atoms' orbitals, made orthogonal by Löwdin's method, and our own script averages over energy, so counts and shares are approximate.", "A shell's centre is the mean energy of the middle 80% of its filled states, over all its element's atoms, and its marks are the means around their 10% and 90% points. Its count includes its share of the bonds, so a formally empty shell has one too.", "Energies are from the Fermi level, and states are counted down to −12 eV, or −17 for Lu 5d and Se 4p. A shell may have gaps between its marks, so its centre is a mean and needn't be a level. Weight in a distant band can pull a mark far out, and the centre too.", "Densities of states are of both spins, and are converged to about 5%, except beside narrow peaks and in dips. Those at the Fermi level are averaged over about 0.1 eV, so beside a steep edge they take in its tail.", "The rest of the states lies in shells that aren't named, such as most elements' outer s, or in no orbital, as between the atoms. Most metals' empty p shells aren't projected on, so their neighbours' counts and shares take in part of that weight.", "The d shell of Lu is wide enough to take in part of the neighbours' states, so its weight in the filled states and at the Fermi level can be too high.", "r²SCAN puts Lu's filled 4f levels too high, so their centre is too shallow.", "These states are calculated without spin–orbit coupling, which would split Lu 4f and Se 4p."], "caution": "The crystal's structure or ground state is in some doubt; see the notes after the results.", "values": {"filled_shells": {"Lu 5d": {"electrons_per_atom": 2.3, "centre_eV": null, "lower_mark_eV": null, "upper_mark_eV": -0.3}, "Lu 4f": {"electrons_per_atom": 14.0, "centre_eV": -6.52, "lower_mark_eV": -6.6, "upper_mark_eV": -6.4}, "Se 4p": {"electrons_per_atom": 4.5, "centre_eV": -5.81, "lower_mark_eV": -7.3, "upper_mark_eV": -4.6}}, "states_at_the_fermi_level_per_eV_per_atom": 0.46, "mean_states_per_eV_per_atom_in_ranges_from_the_fermi_level": {"−1.5 to 0 eV": 0.28, "−0.3 to 0 eV": 0.44, "0 to 0.3 eV": 0.48, "0 to 1.5 eV": 0.63}, "shares_at_the_fermi_level_percent": {"Lu 5d": 81, "Se 4p": 8, "the rest": 11}, "states_at_the_fermi_level_per_eV_per_atom_of_its_element": {"Lu 5d": 0.74, "Lu 4f": 0.002, "Se 4p": 0.073}}, "structure": {"cell": {"a": 5.606}, "sites": [["Lu", "4a", 0, 0, 0], ["Se", "4b", 0.5, 0.5, 0.5]], "relaxed_in": "r²SCAN", "starting_structure": "a measured one from the Crystallography Open Database"}, "ground_state": {"method": "r²SCAN", "program": "our DFT code", "energy_above_hull_meV_per_atom": 48, "magnetic_order": "none"}, "notes_on_the_results": {"notes": ["Part of Lu 5d lies far down, among the s bands, which pull its lower mark down to −13.0 eV, and can pull its centre too, which comes out at −4.60 eV, so neither is given as a value.", "Within 1.5 eV of the Fermi level the density of states, per eV and atom and averaged over about 0.1 eV, is highest (0.84) at the upper end of that range. Within 1.5 eV of the Fermi level it is lowest (0.15) at the lower end of that range.", "The remaining notes are on the crystal's structure and ground state.", "Learned potentials relaxed some other structures of this formula and put them higher, and DFT didn't calculate them, so one may still be lower."]}, "run_times": {"this_property": ["Our DFT code, r²SCAN single point with density of states (2 atoms, 11×11×11 k-mesh, 20×20×20 k-mesh for the density of states): 9 s on 4 vCPUs (AMD EPYC)."]}}